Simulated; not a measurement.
{"formula": "RbZnIBr2", "space_group": "P2_1/m", "property": "refractive index and optical absorption", "method": {"name": "r²SCAN+rVV10 by independent particles, moved to HSE06's gap, without excitons, local fields, phonons or spin–orbit coupling", "program": "dft", "known_error": "In our tests on 54 crystals with direct gaps over 1.2 eV, it missed the refractive index measured below the gap by 3% on average, while Abbe numbers were about a quarter too high, and absorption near the edge was often only half the measured."}, "notes": ["If p, d or f levels of I form a band edge, spin–orbit coupling mixes them, which can shrink the spread between polarisations.", "The onsets rest on HSE06's gap, which is too narrow in such halides, and leave out excitons, which lower a real edge and so take back part of that error. In our tests on five, that gap lay from 1.5 eV under the measured edge of absorption to 0.3 above it.", "The remaining notes are on the crystal's structure and ground state.", "The gap of a halide in r²SCAN+rVV10 is typically 25 to 35% too narrow, by our tests.", "With spin–orbit coupling a gap in r²SCAN+rVV10 is usually too narrow, so it needn't be nearer the real one than the gap without."], "caution": "Some of these results are doubtful; see the notes after them.", "values": {"refractive_index_at_long_wavelengths": 1.8, "electronic_permittivity": 3.25, "refractive_index_at_589_nm": 1.84, "refractive_index_at_589_nm_by_polarisation": {"along b": 1.8, "along c": 1.83, "perpendicular to the bc plane": 1.9}, "birefringence_at_long_wavelengths": 0.088, "birefringence_at_589_nm": 0.1, "abbe_number": 27, "onset_of_direct_absorption_at_1_per_μm_eV": 4.71, "onset_above_band_gap_eV": 0.03, "onset_of_direct_absorption_at_10_per_μm_eV": 5.22, "direct_absorption_at_589_nm_per_μm": 0, "efficiency_of_an_ideal_solar_cell_0.5_μm_thick_by_direct_absorption_percent": 0.0}, "structure": {"cell": {"a": 7.85, "b": 6.133, "c": 7.783, "beta": 102.48}, "sites": [["Rb", "2e", 0.1939, 0.25, 0.3002], ["Zn", "2e", 0.4256, 0.25, 0.8434], ["I", "2e", 0.0933, 0.25, 0.7674], ["Br", "2e", 0.5749, 0.25, 0.1422], ["Br", "2e", 0.5953, 0.25, 0.6308]], "relaxed_in": "r²SCAN+rVV10", "starting_structure": "a calculated one from the Alexandria database"}, "ground_state": {"method": "r²SCAN+rVV10", "program": "dft", "energy_above_hull_meV_per_atom": 43, "magnetic_order": "none"}, "notes_on_the_results": {"notes": ["Every transition is moved up by 0.65 eV, which makes the least direct gap 4.68 eV, as in HSE06. That is also its band gap.", "The transition across r²SCAN+rVV10's least direct gap, at Γ, is allowed: its Kane energy 2|p|²/m is 4.93 eV, as a mean over polarisations. That is summed over the 2 transitions within about 0.03 eV of the lowest.", "Some polarisation reaches 1 per μm at 4.69 eV, and at 4.92 eV all of them do, a spread of 0.23 eV. The first polarisation lies at 41° from a and the last at 25° from c, 86° apart.", "Up to 12 eV, the mean ε₂, smoothed by 0.1 eV, has peaks of 2.5 at 5.7 eV and 5.1 at 7.5 eV.", "Spin–orbit coupling, which is left out, narrows the least direct gap by 0.24 eV, and may move the onsets by as much."]}, "run_times": {"this_property": ["HSE06 single point with band energies (10 atoms, 18 k-points, bands at 6 k-points): 9 s on 16 vCPUs (AMD EPYC).", "r²SCAN+rVV10 single point with independent-particle optics (10 atoms, 54 k-points, 115 bands, k·p interpolation between the k-points): 1.9 min on 4 vCPUs (Intel Xeon).", "r²SCAN+rVV10 single point with independent-particle optics (10 atoms, 54 k-points, 1 k-point for the optics, 29 empty bands): 64 s on 4 vCPUs (Intel Xeon).", "Together these used 14 vCPU-minutes."]}}